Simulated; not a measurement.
{"formula": "Y5Co2", "space_group": "C2/c", "property": "magnetic moments under pressure", "method": {"name": "r²SCAN, from cells of slightly less and more volume with the shape and atoms relaxed, at 0 K", "program": "dft", "known_error": "In our tests of r²SCAN on three strongly magnetic metals, the net moment's fall with pressure was within 12% of the measured one in two of them, but three times too small in YFe₂, and in 29 crystals whose d ln m/d ln V was 1 or more, another meta-GGA found no magnetic order in half, and typically differed by a factor of two in the rest."}, "notes": ["The remaining notes are on the crystal's structure and ground state.", "r²SCAN puts the magnetic metals Cr, Fe and Co too low in energy beside many of their compounds, so one that has been made can seem unstable, most of all where that element is among its competing phases.", "r²SCAN can give a metal moments that are too large, or that the real one lacks, and can choose the wrong order."], "structure": {"cell": {"a": 15.989, "b": 6.416, "c": 6.98, "beta": 96.52}, "sites": [["Y", "4e", 0, 0.0676, 0.25], ["Y", "8f", 0.0943, 0.3907, 0.9122], ["Y", "8f", 0.2156, 0.068, 0.3157], ["Co", "8f", 0.1121, 0.2166, 0.5734]], "relaxed_in": "r²SCAN", "starting_structure": "a calculated one from the Open Quantum Materials Database"}, "values": {"log_moment_slope_with_log_volume": 4.37, "hydrostatic_bulk_modulus_GPa": 46.8}, "ground_state": {"method": "r²SCAN", "program": "dft", "energy_above_hull_meV_per_atom": 34, "magnetic_order": "antiferromagnetic"}, "notes_on_the_results": {"notes": ["With 2% less and more volume (steps of 0.02 in ln V), and the shape and atoms relaxed, in the same magnetic order, the pressure changes by +0.97 and −0.90 GPa, which is a bulk modulus of 46.8 GPa. Each 1% of volume changes a by 0.37%, b by 0.27% and c by 0.36%, and the angles too.", "The integral of the spin density's size, which is 0.55 μB per atom, changes by −9.20% when squeezed and by +8.28% when stretched, so d ln m/d ln V is 4.37."]}, "run_times": {"this_property": ["r²SCAN relaxation in a fixed cell, 7 runs (14 atoms, 240 k-points, spin-polarised): from 2.8 min (1 step) to 7.0 min (3 steps) on 16 vCPUs, summing to 33 min."]}}